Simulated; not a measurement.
{"formula": "CaMnO2", "space_group": "Fd-3m", "property": "relaxed structure and formation energy", "method": {"name": "r²SCAN+U (U = 1.7 eV on Mn)", "program": "dft", "known_error": "On oxides and halides with a U in our tests, it missed measured formation enthalpies by 0.03 eV per atom and volumes by 1% on average. Its competing phases and elements may have used any of our builds. Put on one zero, their energies agreed within 0.13 meV per atom in nine of ten, but about one magnetic run in fifty ended in another state."}, "notes": ["A learned potential took the relaxation's first steps, and DFT finished it. No distortion of lower symmetry was looked for, except any that an order of spins or orbitals brings, so the crystal may be unstable against one.", "The hull is built from a list of measured and predicted phases of these elements, in the same method. Most of those were relaxed by a learned potential and then loosely by DFT, which in a few left the potential's cell as it was.", "The energies of the metals with a U, and of O₂, F₂ and Cl₂, each have a shift that is fitted to measured formation enthalpies.", "The formation energy is relative to fcc Ca, Mn's fitted energy and O₂'s fitted energy.", "The relaxed crystal is itself among the listed phases, one from the Materials Project.", "Its gap is called direct or indirect in the zone of the magnetic cell, which is twice as large as the crystal's primitive cell and folds its bands.", "In our tests on oxides of divalent Mn or Ni, the gap in r²SCAN with a U was mostly too narrow, by up to 1.8 eV.", "r²SCAN+U can choose the wrong magnetic order, or give one to a crystal that really has none."], "values": {"formation_energy_eV_per_atom": -2.608, "energy_above_hull_meV_per_atom": 24, "band_gap_eV": 3.06, "gap_is_direct": false, "least_direct_gap_eV": 3.35, "density_g_per_cm3": 4.28, "volume_Å3_per_atom": 12.31, "magnetic_order": "antiferromagnetic", "kind_of_order_is_decided_in_this_method": true, "net_moment_μB_per_formula_unit": 0.0, "dimensions_of_bonding": 3, "is_polar": false, "nearest_neighbours_Å": {"Mn–O": 2.27, "Ca–O": 2.35}, "neighbours": {"Ca": "6 O at 2.35 Å [CaO₆ octahedron]", "Mn": "6 O at 2.27 Å [MnO₆ octahedron]", "O": "3 Mn at 2.27 Å and 3 Ca at 2.35 Å"}, "shortest_distances_of_other_pairs_Å": {"Ca–Ca": 3.27, "Ca–Mn": 3.27, "Mn–Mn": 3.27}, "lowest_mixture_of_other_formulas": [{"formula": "CaO", "space_group": "Fm-3m", "share_of_atoms": 0.5, "formation_energy_eV_per_atom": -3.293, "structure_is_from": "the Materials Project"}, {"formula": "MnO", "space_group": "Fm-3m", "share_of_atoms": 0.5, "formation_energy_eV_per_atom": -1.97, "structure_is_from": "the Materials Project"}], "energy_above_that_mixture_meV_per_atom": 24}, "structure": {"origin_choice": 2, "cell": {"a": 9.235}, "sites": [["Ca", "16c", 0, 0, 0], ["Mn", "16d", 0.5, 0.5, 0.5], ["O", "32e", 0.2543, 0.2543, 0.2543]], "relaxed_in": "r²SCAN+U (U = 1.7 eV on Mn)", "before_relaxation": {"source": "a calculated one from the Materials Project", "space_group": "Fd-3m", "origin_choice": 2, "cell": {"a": 9.337}, "sites": [["Ca", "16c", 0, 0, 0], ["Mn", "16d", 0.5, 0.5, 0.5], ["O", "32e", 0.254, 0.254, 0.254]]}}, "notes_on_the_results": {"notes": ["Through its 6 O, Ca shares edges with 6 Ca and 6 Mn, and corners with 6 Mn. Through its 6 O, Mn shares edges with 6 Ca and 6 Mn, and corners with 6 Ca.", "Another structure of this formula, one from the Materials Project in space group Pmmn, lies 5 meV per atom below the crystal, which counts as a tie, and has nearly the same volume.", "Occupations of the d shells' natural orbitals, out of 1 for each spin, with U = 1.7 eV on Mn: Mn, majority 1.00 × 5 and minority 0.09 × 2, 0.03 × 3."]}, "run_times": {"relaxation_and_ground_state": ["The learned potential PET-OMat, first guess at the structure, which DFT may not use (16 atoms): 8 s on 4 vCPUs (AMD EPYC).", "r²SCAN+U single point, 8 runs (spin-polarised): from 8 s (16 atoms, 3×3×3 k-mesh, light settings) to 29 s (32 atoms, 32 k-points, light settings) on 4 vCPUs (AMD EPYC), summing to 2.1 min.", "r²SCAN+U single point (32 atoms, 108 k-points, spin-polarised): 21 s on 16 vCPUs (AMD EPYC).", "r²SCAN+U relaxation (16 atoms, 4×4×4 k-mesh, spin-polarised, 4 steps): 15 s on 4 vCPUs (AMD EPYC).", "r²SCAN+U single point with band energies, 2 runs (32 atoms, 108 k-points, spin-polarised): 58 s (bands at 21 k-points) and 61 s (bands at 42 k-points) on 16 vCPUs (AMD EPYC).", "Together these used 47 vCPU-minutes."]}}